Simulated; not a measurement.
{"material": "amorphous Ta₈₇Ti₁₃ oxide", "nominal_atomic_percent": {"O": 70.89, "Ta": 25.33, "Ti": 3.78}, "how_its_cells_were_made": "The learned potential PET-MAD-S 1.6 cooled 6 melts of about 102 atoms (starting temperature 4000 to 4500 K) at 88 to 99 K/ps, with its pressure corrected to DFT's, to 45% of their starting temperature, and then to 300 K in a few ps. VASP, in r²SCAN+rVV10 without spin, then relaxed each glass's atoms and volume at 0 K. Springs kept the hot anions from pairing. So fast a quench leaves more disorder than a real glass has, and the composition may really crystallise or unmix.", "cell": "Number 5 of 6. One cell's values scatter about the glass's.", "atoms_in_the_cell": {"O": 71, "Ta": 26, "Ti": 3}, "structure": {"method": "A learned potential's quench, last relaxed in r²SCAN+rVV10 by our DFT code.", "cubic_cell_side_angstrom": 11.23, "positions_angstrom": {"O": [[7.86, 4.81, 8.89], [1.43, 3.1, 6.47], [6.8, 7.61, 4.17], [4.21, 10.7, 10.63], [3.03, 5.07, 7.78], [3.77, 10.08, 4.31], [10.52, 5.95, 2.64], [10.73, 4.11, 10.95], [10.81, 0.92, 6.89], [2.21, 5.42, 3.32], [0.09, 9.56, 6.3], [4.1, 6.38, 1.45], [10.69, 8.77, 8.75], [7.33, 0.39, 6.34], [5.35, 9.31, 5.98], [10.94, 0.21, 9.64], [9.35, 10.62, 4.63], [6.68, 7.68, 0.0], [5.17, 1.39, 0.84], [4.37, 7.02, 6.75], [5.13, 9.13, 1.94], [0.95, 5.76, 6.03], [4.27, 4.79, 4.92], [6.98, 10.48, 0.41], [7.59, 2.84, 6.95], [6.71, 2.09, 4.53], [8.15, 5.48, 0.59], [10.83, 9.42, 0.56], [3.88, 9.42, 8.05], [1.44, 1.56, 0.02], [5.26, 0.47, 7.62], [5.8, 6.74, 8.96], [2.24, 11.07, 5.99], [5.68, 4.81, 10.79], [8.87, 5.4, 5.68], [1.63, 7.96, 10.03], [8.82, 7.01, 9.65], [0.99, 1.62, 4.31], [11.14, 3.92, 4.34], [4.42, 1.09, 5.37], [9.39, 0.91, 0.16], [4.01, 8.2, 10.63], [1.59, 10.39, 8.5], [3.4, 2.91, 0.18], [11.08, 0.81, 2.02], [4.29, 7.33, 3.88], [6.58, 5.47, 6.52], [1.33, 3.43, 9.19], [0.87, 10.11, 3.66], [0.83, 3.43, 1.8], [7.24, 1.02, 9.64], [7.98, 0.9, 2.39], [9.37, 7.9, 5.45], [8.92, 10.49, 8.1], [1.92, 10.5, 0.03], [7.23, 8.02, 7.08], [2.93, 0.59, 2.32], [1.7, 7.84, 1.6], [9.41, 3.39, 2.13], [0.47, 7.63, 3.97], [9.75, 8.72, 2.8], [5.03, 4.17, 2.41], [7.12, 2.9, 0.61], [6.28, 9.53, 9.13], [5.02, 3.29, 7.18], [9.61, 1.95, 4.51], [6.65, 10.39, 3.91], [0.11, 5.87, 8.64], [10.24, 3.72, 7.16], [10.66, 6.76, 0.36], [2.07, 5.31, 11.12]], "Ta": [[7.17, 11.03, 8.3], [1.36, 3.52, 11.05], [5.68, 9.2, 0.12], [10.93, 2.48, 5.92], [2.74, 7.0, 0.36], [5.45, 8.15, 7.77], [0.62, 5.73, 4.21], [7.89, 0.57, 4.22], [5.97, 1.9, 6.26], [10.65, 7.22, 9.7], [4.68, 5.09, 6.65], [7.62, 1.07, 0.49], [1.26, 4.6, 7.63], [10.52, 9.16, 4.65], [4.06, 10.71, 6.35], [9.81, 4.94, 1.14], [5.34, 8.96, 3.85], [7.77, 6.95, 5.62], [10.88, 2.44, 2.91], [11.17, 11.21, 0.24], [7.14, 6.0, 10.18], [10.88, 10.52, 7.94], [2.67, 9.56, 9.72], [2.12, 0.08, 4.07], [5.28, 3.43, 0.77], [3.29, 0.86, 0.53]], "Ti": [[8.38, 4.36, 7.19], [11.0, 7.91, 1.91], [4.02, 5.68, 3.21]]}}, "density": {"method": "The volume that VASP's r²SCAN+rVV10 gave after the learned potential's quench.", "known_error": "It was 4% from the measured density (root mean square) in 45 oxide glasses and dense films.", "g_per_cm3": 7.02}, "thermal_conductivity": {"method": "Calculated by the harmonic theory of Allen and Feldman, in r²SCAN+rVV10 without spin, by our plane-wave PAW DFT code. That relaxed the cell's atoms again at its volume, to 0.003 eV/Å, and found its force constants by perturbation theory, at 500 eV and Γ. They were interpolated to 4×4×4 wavevectors, with the long-ranged forces of the Born charges. A mode's diffusivity sums its couplings to the others by the heat flux, and we gave that sum's delta function a Gaussian's standard deviation of 1.1 meV, which is four spacings of the lower half of the modes. The modes have Bose–Einstein statistics, and the structure is frozen at every temperature. Anharmonicity, the long free paths of sound waves, any electrons' heat and a film's interfaces are left out.", "known_error": "It usually reads low, and it failed its check on films. For about 55 bulk oxide glasses at room temperature, it gave a median 0.8 of the measured value, and 0.65 to 1.1 for eight in ten. About a quarter of those were measured as diffusivities, which we multiplied by our own heat capacities. For 19 oxide and nitride films the median was 0.8 too, but that range was 0.5 to 1.6, and it predicted the changes between one laboratory's films no better than assuming none. In–Zn and In–Ga–Zn oxides read 0.45 to 0.75, and no oxide of Hf or Zr could be checked. Other temperatures are nearly unchecked, and the cold values can be much lower still, as Si₃N₄'s was at 100 K.", "at_300_k_w_per_m_k": 0.672, "along_x_y_and_z_at_300_k_w_per_m_k": [0.596, 0.728, 0.691], "by_temperature_w_per_m_k": {"100 K": 0.36, "150 K": 0.481, "200 K": 0.565, "250 K": 0.627, "300 K": 0.672, "400 K": 0.731, "500 K": 0.766, "600 K": 0.788}}, "dielectric_response": {"method": "Perturbation theory in r²SCAN+rVV10 by our DFT code, on a shifted 2×2×2 mesh, with the ions' part from the harmonic modes at Γ. One soft mode can dominate that part in a cell.", "known_error": "These weren't themselves checked against measurements. In 356 oxide cells both constants were a median 2% above those of a method in VASP, whose static constant erred by about 25% against measured oxides. That one was 1.6 to 1.8 times too high for five of nine films with much La or Zr, and only 0.4 to 0.6 of the four highest measured constants, those of Nb₂O₅, SrTa₂O₆, LaLuO₃ and a bismuth borate.", "electronic_dielectric_constant": 4.3, "static_dielectric_constant": 22.7, "mean_born_charges_e": {"O": -2.55, "Ta": 6.36, "Ti": 5.15}}, "run_times": ["r²SCAN+rVV10 relaxation, perturbation theory with a field and Allen–Feldman sums in our DFT code (100 atoms): 596 s on 16 vCPUs (AMD EPYC)."]}